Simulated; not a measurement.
{"formula": "Ni2PdTe6", "space_group": "P-31m", "property": "electric field gradients and quadrupole couplings", "method": {"name": "r²SCAN+rVV10", "program": "our DFT code", "known_error": "In our tests on 74 crystals, 83 quadrupole couplings of various elements lay typically 10% from the measured ones, and within 25% four times in five, though small ones can be far off."}, "notes": ["The gradients are for atoms at rest. Vzz is the tensor's principal value of largest size. A coupling is the size of eQVzz/h, for the isotope's tabulated quadrupole moment Q (Stone, IAEA, INDC(NDS)-0833, 2021).", "Spin–orbit coupling is left out, which can move the gradients at and beside Te. In our tests it moved some heavy elements' by next to nothing, and Bi's in Bi₂Se₃ by over half.", "The gradient at Pd is what is left of large parts that cancel. In our repeats of gradients over 0.3 × 10²¹ V/m² that passed our other checks, our DFT code's and VASP's sizes differed by over a quarter at 3 of 36 sites of Pd and 12 of 55 of Pt.", "The gradient at Ni is less sure than the known error says. In our repeats of gradients over 0.3 × 10²¹ V/m² that passed our other checks, our DFT code's and VASP's sizes differed by over a quarter at 17 of 48 sites of Ni and 12 of 44 of Ir, against 4% of all others."], "caution": "Some of these results are doubtful; see the notes after them.", "values": {"sites": {"Ni": {"Vzz_1e21_V_per_m2": 1.04, "asymmetry": 0.0, "Vzz_axis": "along c", "isotope": "61Ni", "quadrupole_coupling_size_MHz": 4.07, "highest_NQR_line_MHz": 2.03}, "Pd": {"Vzz_1e21_V_per_m2": 1.5, "asymmetry": 0.0, "isotope": "105Pd", "quadrupole_coupling_size_MHz": 23.9, "highest_NQR_line_MHz": 7.17}, "Te": {"Vzz_1e21_V_per_m2": 11.2, "asymmetry": 0.47}}}, "structure": {"cell": {"a": 6.795, "c": 5.241}, "sites": [["Ni", "2c", "1/3", "2/3", 0], ["Pd", "1a", 0, 0, 0], ["Te", "6k", 0.3462, 0, 0.2519]], "relaxed_in": "r²SCAN+rVV10", "starting_structure": "a calculated one from the Alexandria database"}, "ground_state": {"method": "r²SCAN+rVV10", "program": "our DFT code", "energy_above_hull_meV_per_atom": 4, "magnetic_order": "none"}, "notes_on_the_results": {"notes": ["By Löwdin's projections, Ni's d orbitals hold 8.83 electrons, and dxy + dx²−y² − (dxz + dyz)/2 − dz² is −0.02, with z along the axis of Vzz. These counts move charge from anions to cations, so they compare only between sites with like neighbours, and to about 0.03 electron. A positive imbalance makes Vzz more positive, but uneven p orbitals, which aren't counted, often outweigh it.", "At Pd and Te, a coarser mesh of k-points may change the gradient by up to a quarter, or by 0.04 × 10²¹ V/m² where it is small."]}, "run_times": {"this_property": ["Our DFT code, r²SCAN+rVV10 single point with electric field gradients, 2 runs (9 atoms): 15 s (1,200 k-points) and 23 s (2,304 k-points) on 16 vCPUs (AMD EPYC).", "Our DFT code, r²SCAN+rVV10 single point (9 atoms, 640 k-points): 16 s on 16 vCPUs (AMD EPYC).", "Together these used 14 vCPU-minutes."]}}